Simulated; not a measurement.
{"formula": "Sr8Co3N8", "space_group": "C2/m", "property": "band gap and magnetic moments under pressure", "method": {"name": "r²SCAN, from cells of slightly less and more volume with the shape and atoms relaxed, at 0 K", "program": "dft", "known_error": "In our tests of r²SCAN on nine mostly stiff crystals without moments, the gap's dE/d ln V was on average 1.0 eV from the measured one and its dE/dP 7 meV per GPa, though a soft crystal's error per GPa can be many times that, and those tests say nothing of a magnet's slopes."}, "notes": ["The remaining notes are on the crystal's structure and ground state.", "r²SCAN can choose the wrong magnetic order, or give one to a crystal that really has none."], "caution": "Some of these results are doubtful; see the notes after them.", "structure": {"cell": {"a": 18.733, "b": 5.272, "c": 7.509, "beta": 105.66}, "sites": [["Sr", "4i", 0.0958, 0, 0.4567], ["Sr", "4i", 0.171, 0, 0.9786], ["Sr", "4i", 0.2998, 0, 0.6847], ["Sr", "4i", 0.4668, 0, 0.2394], ["Co", "2a", 0, 0, 0], ["Co", "4i", 0.3124, 0, 0.2948], ["N", "4i", 0.0263, 0, 0.79], ["N", "4i", 0.221, 0, 0.3333], ["N", "4i", 0.3214, 0, 0.064], ["N", "4i", 0.3945, 0, 0.4917]], "relaxed_in": "r²SCAN", "starting_structure": "a calculated one from the Materials Project"}, "values": {"gap_slope_with_pressure_meV_per_GPa": null, "gap_slope_with_log_volume_eV": null, "least_direct_gap_slope_with_log_volume_eV": 2.8, "log_moment_slope_with_log_volume": 1.02, "hydrostatic_bulk_modulus_GPa": 58.2}, "ground_state": {"method": "r²SCAN", "program": "dft", "energy_above_hull_meV_per_atom": 0, "band_gap_eV": 0.1, "magnetic_order": "antiferromagnetic"}, "notes_on_the_results": {"notes": ["With 1% less and more volume (steps of 0.01 in ln V), and the shape and atoms relaxed, in the same magnetic order, the pressure changes by +0.60 and −0.57 GPa, which is a bulk modulus of 58.2 GPa. Each 1% of volume changes a by 0.49%, b by 0.14% and c by 0.44%, and the angles too.", "The r²SCAN gap changes by −30 meV when squeezed and by +17 meV when stretched. Those make no single slope, as the bottom of the conduction bands moves to another k-point when stretched. The squeezed side alone gives a dE/d ln V of 2.96 eV and the stretched side 1.69, and neither counts as a result.", "The least direct gap changes by −29 meV when squeezed and by +27 meV when stretched, so its dE/d ln V is 2.80 eV and its dE/dP is −48.1 meV per GPa.", "The integral of the spin density's size, which is 0.58 μB per atom, changes by −1.11% when squeezed and by +0.92% when stretched, so d ln m/d ln V is 1.02.", "The remaining notes are on the crystal's structure and ground state.", "Calculated moments can open a gap as narrow as this crystal's in one that is really a metal, as r²SCAN's do in TaSe₂, though a real gap may also be wider."]}, "run_times": {"this_property": ["r²SCAN relaxation in a fixed cell, 9 runs (38 atoms, 60 k-points, spin-polarised): from 55 s (1 step) to 4.5 min (5 steps) on 16 vCPUs, summing to 23 min.", "r²SCAN single point with band energies, 3 runs (38 atoms, 60 k-points, spin-polarised): from 2.0 min (bands at 148 k-points) to 5.2 min (bands at 205 k-points) on 16 vCPUs, summing to 9.6 min.", "Together these used 8.8 vCPU-hours."]}}